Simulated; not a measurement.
{"formula": "K3CaHP2O8", "space_group": "C2/m", "property": "Seebeck coefficient against doping and temperature", "of": {"carriers": "holes"}, "method": {"name": "Boltzmann equation at a constant relaxation time, on HSE06's bands with spin–orbit coupling, as our own script fitted them to its levels and r²SCAN's", "program": "The DFT code and BoltzTraP2 26.3.1", "known_error": "In our only tests with gaps over 1 eV in r²SCAN, on three oxides and TiCoSb, whose gaps reach 2.2 eV, it fell short of all 14 measured coefficients, typically by a third."}, "notes": ["BoltzTraP2 interpolated the bands from 157 k-points that symmetry leaves distinct, and misses further points near the edges by about 1 meV.", "Each mass is that of one parabolic band with as many holes and the same conductivity or Seebeck coefficient.", "While one sign of carrier conducts, the coefficient depends on how the relaxation time changes with energy, and not on its length. The second set of values has scattering in proportion to the density of states, which in doped crystals missed measurements by more, nearly always falling short, and sometimes had the wrong sign.", "Doping only moves the Fermi level in the static crystal's bands, which is crude at 10²¹ per cm³. Phonon drag and polarons are left out, and whether the crystal can be so doped or so heated isn't calculated.", "The remaining notes are on the crystal's structure and ground state.", "The gap in r²SCAN is typically 20 to 30% too narrow, by our tests."], "caution": "Some of these results are doubtful; see the notes after them.", "values": {"net_doping_per_cm3": [1e+18, 1e+19, 1e+20, 1e+21], "seebeck_coefficient_microvolt_per_K": {"300 K": [675, 477, 281, 114], "600 K": [781, 582, 386, 201], "900 K": [842, 644, 446, 254]}, "seebeck_coefficient_with_scattering_by_density_of_states_microvolt_per_K": {"300 K": [630, 432, 233, 47], "600 K": [710, 511, 314, 123], "900 K": [770, 572, 374, 182]}, "seebeck_coefficient_by_axis_microvolt_per_K": {"best conducting": {"300 K": [680, 482, 286, 115], "600 K": [771, 573, 376, 186], "900 K": [826, 627, 429, 235]}, "second": {"300 K": [658, 459, 262, 90], "600 K": [763, 565, 368, 187], "900 K": [833, 634, 437, 247]}, "third": {"300 K": [894, 695, 490, 236], "600 K": [903, 704, 505, 299], "900 K": [915, 717, 518, 317]}}, "conductivity_over_relaxation_time_1e18_per_ohm_m_s": {"300 K": [0.0079, 0.079, 0.77, 6.3], "600 K": [0.0052, 0.052, 0.52, 4.6], "900 K": [0.0037, 0.037, 0.37, 3.4]}, "conductivity_over_relaxation_time_by_axis_1e18_per_ohm_m_s": {"best conducting": {"300 K": [0.012, 0.12, 1.2, 10], "600 K": [0.0079, 0.079, 0.78, 6.8], "900 K": [0.0053, 0.053, 0.52, 4.8]}, "second": {"300 K": [0.011, 0.11, 1.1, 7.5], "600 K": [0.0063, 0.062, 0.61, 5.1], "900 K": [0.0042, 0.042, 0.41, 3.8]}, "third": {"300 K": [0.0006, 0.006, 0.067, 1.4], "600 K": [0.0015, 0.015, 0.16, 1.7], "900 K": [0.0017, 0.017, 0.17, 1.8]}}, "fermi_level_below_the_valence_band_top_eV": {"300 K": [-0.15, -0.09, -0.03, 0.06], "600 K": [-0.36, -0.24, -0.12, 0.01], "900 K": [-0.6, -0.42, -0.24, -0.05]}, "conductivity_mass_in_electron_masses": {"300 K": [3.6, 3.6, 3.6, 4.5], "600 K": [5.4, 5.4, 5.5, 6.2], "900 K": [7.6, 7.6, 7.6, 8.2]}, "seebeck_mass_in_electron_masses": {"300 K": [4.1, 4.1, 4.1, 4.2], "600 K": [4.6, 4.6, 4.6, 4.8], "900 K": [5.0, 5.0, 5.0, 5.0]}, "highest_power_factor_over_relaxation_time_1e10_W_per_m_K2_s": {"300 K": 8.5, "600 K": 18, "900 K": 22}, "doping_at_that_power_factor_per_cm3": {"300 K": 6e+20, "600 K": 1e+21, "900 K": 1e+21}, "seebeck_coefficient_at_that_power_factor_microvolt_per_K": {"300 K": 148, "600 K": 201, "900 K": 254}, "gap_of_these_bands_eV": 6.91}, "structure": {"cell": {"a": 9.881, "b": 5.725, "c": 7.398, "beta": 94.57}, "sites": [["K", "2a", 0, 0, 0], ["K", "4i", 0.331, 0, 0.3125], ["Ca", "2c", 0, 0, 0.5], ["H", "2b", 0, 0.5, 0], ["P", "4i", 0.3396, 0, 0.7529], ["O", "4i", 0.1847, 0, 0.7204], ["O", "4i", 0.3789, 0, 0.9627], ["O", "8j", 0.099, 0.2801, 0.3281]], "relaxed_in": "r²SCAN", "starting_structure": "a calculated one from the Materials Project"}, "ground_state": {"method": "r²SCAN", "program": "dft", "energy_above_hull_meV_per_atom": 0, "magnetic_order": "none"}, "notes_on_the_results": {"notes": ["The bands are r²SCAN's, corrected by a fit to HSE06's own levels at 49 k-points. Near the edges the fit misses a point that is left out of it by about 1 meV, on average.", "The bands have a gap of 6.91 eV, against a gap of 5.85 eV in r²SCAN with spin–orbit coupling.", "Within 0.3 eV of their top, the valence bands have maxima at Γ (one valley), at the zone-boundary point k = (0, 0, 0.5) (one valley, 0.12 eV lower), at the zone-boundary point k = (1, 0, 0) (one valley, 0.19 eV lower), at the zone-boundary point k = (0, 0, 0.5) (one valley, 0.19 eV lower) and further off at other points. Here k is in the reciprocal axes of the conventional cell. Valleys with a barrier of under 15 meV between them count as one.", "The values without an axis are for grains of all orientations side by side. In so low a symmetry the axes are the conductivity's principal ones, which are found anew at each doping and temperature. It can conduct under 5% as well along the third as it does at best, so the coefficient there is of little use.", "The highest power factor is sought among the dopings of 10¹⁷ to 10²¹ per cm³ that give the coefficient the carriers' own sign, and leave the Fermi level within 0.5 eV of the gap. At 600 and 900 K it is still rising at one of those limits."]}, "run_times": {"this_property": ["r²SCAN+SOC single point with band energies, 4 runs (15 atoms, 48 k-points): from 11 s (bands at 8 k-points) to 29 s (bands at 87 k-points) on 16 vCPUs (AMD EPYC), summing to 70 s.", "Gaussian-process model of a hybrid's correction to the bands, 3 runs: 1 to 2 s each on 4 vCPUs (AMD EPYC), summing to 4 s.", "HSE06+SOC single point with band energies, 2 runs (15 atoms, 18 k-points, light settings): 60 s (bands at 18 k-points) and 64 s (bands at 23 k-points) on 16 vCPUs (AMD EPYC).", "BoltzTraP2, band interpolation and Boltzmann transport (15 atoms, 7 bands, 157 irreducible k-points): 4 s on 4 vCPUs (AMD EPYC).", "BoltzTraP2, band interpolation and search for valleys (15 atoms, 7 bands, 157 irreducible k-points): 2 s on 4 vCPUs (AMD EPYC).", "Together these used 52 vCPU-minutes."]}}